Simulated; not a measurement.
{"formula": "La6Sb5Se", "space_group": "C2/m", "property": "orbital make-up of the electronic states", "method": {"name": "r²SCAN+rVV10, with Löwdin's projections of the states", "program": "our DFT code", "known_error": "In our tests on 61 crystals, our DFT code and VASP agreed within 0.05 eV on a centre and 1 point on a share nine times in ten, but another choice of orbitals often changes a share by 10 to 60% of itself, and typically moves a centre by 0.1 eV, or by 0.3 for an early metal's d and 0.7 for a metal's p."}, "notes": ["Our DFT code projects the states on free atoms' orbitals, made orthogonal by Löwdin's method, and our own script averages over energy, so counts and shares are approximate.", "A shell's centre is the mean energy of the middle 80% of its filled states, over all its element's atoms, and its marks are the means around their 10% and 90% points. Its count includes its share of the bonds, so a formally empty shell has one too.", "Energies are from the Fermi level, and states are counted down to −12 eV, or −17 for La 5d, Sb 5s, Sb 5p and Se 4p. A shell may have gaps between its marks, so its centre is a mean and needn't be a level. Weight in a distant band can pull a mark far out, and the centre too.", "Densities of states are of both spins, and are converged to about 5%, except beside narrow peaks and in dips. Those at the Fermi level are averaged over about 0.1 eV, so beside a steep edge they take in its tail.", "The rest of the states lies in shells that aren't named, such as most elements' outer s, or in no orbital, as between the atoms. Most metals' empty p shells aren't projected on, so their neighbours' counts and shares take in part of that weight.", "The d shell of La is wide enough to take in part of the neighbours' states, so its weight in the filled states and at the Fermi level can be too high.", "The f shell of La is empty in the free atom, so its count is mixed in from other states, and its weight in the filled states and at the Fermi level depends much on the projection.", "These states are calculated without spin–orbit coupling, which would split Sb 5p and Se 4p."], "structure": {"cell": {"a": 7.915, "b": 13.693, "c": 7.913, "beta": 109.44}, "sites": [["La", "4i", 0.2538, 0, 0.7492], ["La", "8j", 0.247, 0.3355, 0.7475], ["Sb", "2a", 0, 0, 0], ["Sb", "4g", 0, 0.3316, 0], ["Sb", "4h", 0, 0.1665, 0.5], ["Se", "2d", 0, 0.5, 0.5]], "relaxed_in": "r²SCAN+rVV10", "starting_structure": "a calculated one from the Alexandria database"}, "values": {"filled_shells": {"La 5d": {"electrons_per_atom": 2.0, "centre_eV": null, "lower_mark_eV": null, "upper_mark_eV": -1.1}, "La 4f": {"electrons_per_atom": 0.2, "centre_eV": -1.79, "lower_mark_eV": -4.4, "upper_mark_eV": -0.8}, "Sb 5s": {"electrons_per_atom": 1.5, "centre_eV": -8.99, "lower_mark_eV": -9.3, "upper_mark_eV": -8.6}, "Sb 5p": {"electrons_per_atom": 3.7, "centre_eV": -2.18, "lower_mark_eV": -3.1, "upper_mark_eV": -1.4}, "Se 4p": {"electrons_per_atom": 4.6, "centre_eV": -3.91, "lower_mark_eV": -4.2, "upper_mark_eV": -2.8}}, "states_at_the_fermi_level_per_eV_per_atom": 0.23, "mean_states_per_eV_per_atom_in_ranges_from_the_fermi_level": {"−1.5 to 0 eV": 0.27, "−0.3 to 0 eV": 0.18, "0 to 0.3 eV": 0.29, "0 to 1.5 eV": 0.75}, "shares_at_the_fermi_level_percent": {"La 5d": 74, "Sb 5p": 11, "La 4f": 10, "Se 4p": 1, "the rest": 4}, "states_at_the_fermi_level_per_eV_per_atom_of_its_element": {"La 5d": 0.35, "La 4f": 0.045, "Sb 5s": 0.001, "Sb 5p": 0.063, "Se 4p": 0.031}}, "ground_state": {"method": "r²SCAN+rVV10", "program": "our DFT code", "energy_above_hull_meV_per_atom": 0, "magnetic_order": "none"}, "notes_on_the_results": {"notes": ["Part of La 5d lies far down, among the s bands, which pull its lower mark down to −7.4 eV, and can pull its centre too, which comes out at −2.65 eV, so neither is given as a value.", "Within 1.5 eV of the Fermi level the density of states, per eV and atom and averaged over about 0.1 eV, is highest (1.79) at the upper end of that range. Within 1.5 eV of the Fermi level it is lowest (0.035) at −0.70 eV."]}, "run_times": {"this_property": ["Our DFT code, r²SCAN+rVV10 single point with density of states (12 atoms, 180 k-points, 900-point k-mesh for the density of states): 90 s on 16 vCPUs (AMD EPYC)."]}}